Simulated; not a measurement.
{"formula": "TbAsSe", "space_group": "Pnma", "property": "band gap", "method": {"name": "HSE06, without phonons or spin–orbit coupling", "program": "our DFT code", "known_error": "In our tests HSE06 closed several narrow gaps, of up to 0.3 eV, and an optical one of 0.75 eV. A zero can also be false where the real crystal has a lower symmetry."}, "notes": ["The calculation keeps the crystal's symmetry, so it could miss a gap that needs orbitals or charges to order, or atoms to pair.", "The remaining notes are on the crystal's structure and ground state.", "Tb is calculated as trivalent, with its 4f electrons held in the core, so their moment and levels are left out. Its PAW file is pslibrary's, regenerated with an added f projector that was set by agreement with VASP."], "caution": "The crystal's structure or ground state is in some doubt; see the notes after the results.", "structure": {"cell": {"a": 17.548, "b": 3.9, "c": 3.949}, "sites": [["Tb", "4c", 0.1397, 0.25, 0.2331], ["As", "4c", 0.0019, 0.25, 0.7105], ["Se", "4c", 0.3126, 0.25, 0.2355]], "relaxed_in": "r²SCAN", "starting_structure": "a calculated one from the Materials Project"}, "values": {"band_gap_eV": 0.0}, "ground_state": {"method": "r²SCAN", "program": "our DFT code", "energy_above_hull_meV_per_atom": 0, "band_gap_eV": 0.0, "magnetic_order_without_4f_moments": "none"}, "notes_on_the_results": {"notes": ["The bands touch, cross or nearly do, so any gap is under 0.05 eV.", "The band edges aren't followed once the gap has closed, so how far the bands overlap or have crossed is unknown.", "The remaining notes are on the crystal's structure and ground state.", "The ground state's bands, in r²SCAN, touch or overlap only slightly, and that functional can close a real gap."]}, "run_times": {"this_property": ["Our DFT code, HSE06 single point with band energies, 2 runs (12 atoms, 50 k-points): 4.0 min (bands at 7 k-points) and 7.3 min (bands at 14 k-points) on 16 vCPUs (AMD EPYC)."]}}